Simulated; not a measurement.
{"formula": "SrInAlTe4", "space_group": "P4/nbm", "property": "phonon spectrum", "method": {"name": "harmonic phonons by finite displacements in r²SCAN+rVV10", "program": "The DFT code for the forces and phonopy 4.13 for the interpolation, with our own scripts for the force constants and sums", "known_error": "In our tests of r²SCAN on insulators without moments, the highest optical frequency at Γ, without any longitudinal shift, was typically 1.3% from the measured one (91 crystals) and the entropy at 298 K 1.2% (62), with nine in ten within about 6 and 4%, but one soft polar mode was 30% too low."}, "notes": ["The force constants are from frozen waves at 6 distinct wavevectors, on a superlattice that is at least 14 Å across.", "The LO–TO splitting is from Born charges and ε∞ found by perturbation theory with r²SCAN.", "The optical frequencies at Γ are without the shift of the longitudinal modes.", "The sums over the modes are given whether or not the crystal survives to each temperature, and leave out anharmonicity and thermal expansion.", "An instability between the calculated wavevectors could be missed, as could a weak one to a uniform strain.", "The Debye temperature is that of a Debye spectrum with the same mean frequency, and can lie far from the usual one, which rests on the sound waves.", "The dispersion's lines are in the reciprocal axes of the conventional cell, and run from Γ up to the wave that doubles the primitive cell. A point with * is interpolated, which is least sure for the lowest branches, and can make a real mode imaginary. At ζ = 0 the longitudinal modes have their shift for that direction.", "The values leave out spin–orbit coupling.", "The remaining notes are on the crystal's structure and ground state.", "Without spin–orbit coupling, a narrow gap in r²SCAN+rVV10 of a compound of Sb, Te, Hg or Tl can be too wide as well as too narrow.", "With spin–orbit coupling a gap in r²SCAN+rVV10 is usually too narrow, so it needn't be nearer the real one than the gap without."], "values": {"has_imaginary_modes": false, "highest_frequency_cm-1": 334, "optical_frequencies_at_gamma_cm-1": [42, 49, 49, 56, 57, 57, 59, 69, 69, 75, 75, 77, 78, 83, 83, 89, 89, 100, 104, 104, 104, 114, 114, 117, 125, 140, 142, 151, 151, 161, 161, 175, 181, 288, 288, 302, 302, 311, 324], "highest_longitudinal_frequency_at_gamma_cm-1": 334, "frequencies_at_zone_boundary_cm-1": {"Z": [29, 29, 45, 45, 49, 50, 50, 62, 62, 67, 67, 68, 68, 71, 78, 78, 83, 83, 84, 84, 87, 93, 104, 104, 116, 116, 129, 130, 136, 139, 151, 151, 160, 160, 185, 197, 292, 292, 297, 297, 314, 332], "A": [31, 31, 48, 48, 53, 53, 54, 54, 61, 61, 68, 68, 71, 71, 75, 75, 78, 78, 87, 87, 96, 96, 109, 109, 112, 112, 130, 130, 137, 137, 151, 151, 161, 161, 189, 189, 294, 294, 296, 296, 321, 321], "X": [31, 31, 35, 35, 47, 47, 57, 57, 60, 60, 65, 65, 72, 72, 73, 73, 84, 84, 91, 91, 100, 100, 108, 108, 113, 113, 126, 126, 141, 141, 155, 155, 160, 160, 179, 179, 294, 294, 300, 300, 316, 316], "M": [36, 36, 43, 43, 46, 46, 47, 47, 54, 54, 72, 72, 72, 72, 73, 73, 85, 85, 96, 96, 98, 98, 104, 104, 113, 113, 127, 127, 143, 143, 150, 150, 162, 162, 179, 179, 290, 290, 298, 298, 317, 317], "R": [40, 40, 47, 47, 47, 47, 56, 56, 63, 63, 66, 66, 69, 69, 77, 77, 78, 78, 88, 88, 90, 90, 111, 111, 113, 113, 130, 130, 136, 136, 156, 156, 157, 157, 189, 189, 295, 295, 296, 296, 321, 321]}, "dispersion_cm-1": {"(ζ, 0, 0)": {"ζ = 0": [0, 0, 0, 42, 49, 49, 56, 57, 57, 59, 69, 69, 75, 75, 77, 78, 83, 83, 89, 89, 100, 103, 104, 104, 114, 117, 125, 126, 140, 142, 151, 160, 161, 161, 175, 181, 288, 299, 302, 302, 311, 324], "ζ = 1/4*": [17, 18, 27, 42, 44, 49, 51, 57, 61, 62, 67, 67, 71, 74, 75, 81, 82, 84, 87, 90, 100, 102, 105, 107, 112, 120, 120, 128, 141, 142, 152, 159, 160, 160, 176, 181, 289, 299, 299, 301, 312, 321], "ζ = 1/2": [31, 31, 35, 35, 47, 47, 57, 57, 60, 60, 65, 65, 72, 72, 73, 73, 84, 84, 91, 91, 100, 100, 108, 108, 113, 113, 126, 126, 141, 141, 155, 155, 160, 160, 179, 179, 294, 294, 300, 300, 316, 316]}, "(ζ, ζ, 0)": {"ζ = 0": [0, 0, 0, 42, 49, 49, 56, 57, 57, 59, 69, 69, 75, 75, 77, 78, 83, 83, 89, 89, 100, 103, 104, 104, 114, 117, 125, 126, 140, 142, 151, 160, 161, 161, 175, 181, 288, 299, 302, 302, 311, 324], "ζ = 1/4*": [19, 24, 40, 44, 45, 46, 48, 56, 61, 62, 66, 68, 70, 74, 77, 77, 80, 85, 89, 92, 100, 101, 104, 110, 113, 115, 123, 128, 141, 142, 150, 156, 161, 161, 177, 180, 289, 297, 299, 300, 314, 320], "ζ = 1/2": [36, 36, 43, 43, 46, 46, 47, 47, 54, 54, 72, 72, 72, 72, 73, 73, 85, 85, 96, 96, 98, 98, 104, 104, 113, 113, 127, 127, 143, 143, 150, 150, 162, 162, 179, 179, 290, 290, 298, 298, 317, 317]}, "(0, 0, ζ)": {"ζ = 0": [0, 0, 0, 42, 49, 49, 56, 57, 57, 59, 69, 69, 75, 75, 77, 81, 83, 83, 89, 89, 100, 104, 104, 104, 114, 114, 117, 125, 140, 142, 151, 151, 161, 161, 181, 196, 288, 288, 302, 302, 311, 334], "ζ = 1/4*": [20, 20, 42, 46, 47, 47, 52, 52, 57, 62, 66, 66, 75, 76, 76, 83, 85, 85, 86, 86, 91, 99, 103, 103, 115, 115, 125, 127, 138, 141, 152, 152, 160, 160, 183, 196, 290, 290, 299, 299, 313, 333], "ζ = 1/2": [29, 29, 45, 45, 49, 50, 50, 62, 62, 67, 67, 68, 68, 71, 78, 78, 83, 83, 84, 84, 87, 93, 104, 104, 116, 116, 129, 130, 136, 139, 151, 151, 160, 160, 185, 197, 292, 292, 297, 297, 314, 332]}}, "density_of_states": {"bin_width_cm-1": 20, "percent_of_modes": [0, 6, 15, 18, 13, 10, 8, 10, 3, 4, 0, 0, 0, 0, 9, 3, 2]}, "mean_frequency_cm-1": 124, "mean_frequency_by_element_cm-1": {"Sr": 89, "In": 117, "Al": 275, "Te": 97}, "debye_temperature_of_the_mean_frequency_K": 239, "widest_gap_cm-1": 91, "branch_groups": [{"branches": 30, "range_cm-1": [0, 143], "kinetic_energy_percent": {"Te": 68, "Sr": 20}}, {"branches": 4, "range_cm-1": [150, 162], "kinetic_energy_percent": {"Te": 53, "In": 45}}, {"branches": 2, "range_cm-1": [175, 197], "kinetic_energy_percent": {"In": 59, "Te": 40}}, {"branches": 4, "range_cm-1": [288, 302], "kinetic_energy_percent": {"Al": 86, "Te": 12}}, {"branches": 2, "range_cm-1": [311, 334], "kinetic_energy_percent": {"Al": 90}}], "zero_point_energy_meV_per_atom": 23.1, "vibrational_free_energy_meV_per_atom": {"50 K": 22, "100 K": 14, "200 K": -14, "298 K": -53, "600 K": -219, "1000 K": -497}, "vibrational_entropy_J_per_K_mol_atoms": {"50 K": 8.3, "100 K": 19.3, "200 K": 33.9, "298 K": 43.3, "600 K": 60.4, "1000 K": 73.0}, "isochoric_heat_capacity_J_per_K_mol_atoms": {"50 K": 12.4, "100 K": 18.9, "200 K": 22.9, "298 K": 23.9, "600 K": 24.7, "1000 K": 24.8}, "isochoric_specific_heat_at_298_K_J_per_g_K": 0.226, "mean_on_site_force_constant_N_per_m": {"Sr": 46, "In": 117, "Al": 130, "Te": 92}, "rms_displacement_along_one_axis_at_298_K_Å": {"Sr": 0.135, "In": 0.123, "Al": 0.117, "Te": 0.118}, "rms_displacement_along_one_axis_at_0_K_Å": {"Sr": 0.05, "In": 0.043, "Al": 0.055, "Te": 0.042}, "rms_displacement_by_axis_at_298_K_Å": {"Sr": {"c": 0.155, "perpendicular to c": 0.124}, "In": {"c": 0.094, "perpendicular to c": 0.135}, "Al": {"c": 0.106, "perpendicular to c": 0.123}, "Te": {"c": 0.115, "perpendicular to c": 0.12}}}, "structure": {"origin_choice": 2, "cell": {"a": 8.339, "c": 7.005}, "sites": [["Sr", "2a", 0.25, 0.25, 0], ["In", "2d", 0.75, 0.25, 0.5], ["Al", "2c", 0.75, 0.25, 0], ["Te", "8m", 0.073, 0.927, 0.2329]], "relaxed_in": "r²SCAN+rVV10", "starting_structure": "a calculated one, made by putting other elements into a structure from the Materials Project or the Crystallography Open Database and relaxing it with the learned potential PET-OMat"}, "ground_state": {"method": "r²SCAN+rVV10", "program": "dft", "energy_above_hull_meV_per_atom": 0, "magnetic_order": "none"}, "notes_on_the_results": {"notes": ["The zone's boundary is listed only where a wave doubles the cell. The softest mode there has 73% of its kinetic energy on Te and 20% on Sr, and moves the atoms mostly perpendicular to c. Sr moves furthest."]}, "run_times": {"this_property": ["r²SCAN+rVV10 single point (14 atoms, 64 k-points): 24 s on 4 vCPUs (AMD EPYC).", "r²SCAN+rVV10 single point, 35 runs: from 17 s (14 atoms, 64 k-points) to 57 s (28 atoms, 32 k-points) on 16 vCPUs, summing to 21 min.", "r²SCAN DFPT permittivity and Born charges with their ground state (14 atoms, 54 k-points, further k-points of its own for the field's response): 88 s on 16 vCPUs (AMD EPYC).", "phonopy, phonon spectrum and thermal properties from given force constants (14 atoms): 2 s on 4 vCPUs (AMD EPYC).", "phonopy, phonon density of states from given force constants (14 atoms): 2 s on 4 vCPUs (AMD EPYC).", "phonopy, phonon dispersion from given force constants (14 atoms): 2 s on 4 vCPUs (AMD EPYC).", "Together these used 6.1 vCPU-hours."]}}